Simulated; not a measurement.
{"formula": "KBiP4O12", "space_group": "P2_1/c", "property": "orbital make-up of the electronic states", "method": {"name": "r²SCAN, with Löwdin's projections of the states", "program": "our DFT code", "known_error": "In our tests on 61 crystals, our DFT code and VASP agreed within 0.05 eV on a centre and 1 point on a share nine times in ten, but another choice of orbitals often changes a share by 10 to 60% of itself, and typically moves a centre by 0.1 eV, or by 0.3 for an early metal's d and 0.7 for a metal's p."}, "notes": ["Our DFT code projects the states on free atoms' orbitals, made orthogonal by Löwdin's method, and our own script averages over energy, so counts and shares are approximate.", "A shell's centre is the mean energy of the middle 80% of its filled states, over all its element's atoms, and its marks are the means around their 10% and 90% points. Its count includes its share of the bonds, so a formally empty shell has one too.", "Energies are from the valence-band top, and states are counted down to −12 eV, or −17 for K 3p and Bi 6s. A shell may have gaps between its marks, so its centre is a mean and needn't be a level. Weight in a distant band can pull a mark far out, and the centre too.", "The shares of the highest filled and the lowest empty state are means over any states that are degenerate with them. Those within 0.3 eV can differ, since a flatter band nearby can outweigh that state.", "The rest of the states lies in shells that aren't named, such as most elements' outer s, or in no orbital, as between the atoms. Most metals' empty p shells aren't projected on, so their neighbours' counts and shares take in part of that weight.", "These states are calculated without spin–orbit coupling, which would split Bi 6p.", "The remaining notes are on the crystal's structure and ground state.", "With spin–orbit coupling a gap in r²SCAN is usually too narrow, so it needn't be nearer the real one than the gap without."], "caution": "Some of these results are doubtful; see the notes after them.", "structure": {"cell": {"a": 10.49, "b": 9.05, "c": 12.838, "beta": 126.09}, "sites": [["K", "4e", 0.2541, 0.0752, 0.0465], ["Bi", "4e", 0.3154, 0.7255, 0.8147], ["P", "4e", 0.017, 0.022, 0.2644], ["P", "4e", 0.1957, 0.6047, 0.0167], ["P", "4e", 0.3165, 0.1703, 0.3559], ["P", "4e", 0.3834, 0.0955, 0.7395], ["O", "4e", 0.0348, 0.5471, 0.8876], ["O", "4e", 0.0576, 0.5888, 0.7018], ["O", "4e", 0.1429, 0.5894, 0.3193], ["O", "4e", 0.147, 0.1512, 0.3281], ["O", "4e", 0.1567, 0.7103, 0.0832], ["O", "4e", 0.257, 0.0497, 0.5928], ["O", "4e", 0.271, 0.2051, 0.7505], ["O", "4e", 0.3052, 0.6506, 0.9848], ["O", "4e", 0.3618, 0.0351, 0.3182], ["O", "4e", 0.4202, 0.2352, 0.4875], ["O", "4e", 0.4303, 0.5339, 0.3269], ["O", "4e", 0.4892, 0.6853, 0.7474]], "relaxed_in": "r²SCAN", "starting_structure": "a measured one from the Crystallography Open Database"}, "values": {"filled_shells": {"K 3p": {"electrons_per_atom": 6.0, "centre_eV": -11.15, "lower_mark_eV": -11.2, "upper_mark_eV": -11.1}, "Bi 6s": {"electrons_per_atom": 1.9, "centre_eV": -7.16, "lower_mark_eV": -9.9, "upper_mark_eV": -0.5}, "Bi 6p": {"electrons_per_atom": 1.1, "centre_eV": -4.81, "lower_mark_eV": -6.5, "upper_mark_eV": -1.7}, "P 3p": {"electrons_per_atom": 1.1, "centre_eV": -5.7, "lower_mark_eV": -10.2, "upper_mark_eV": -1.9}, "O 2p": {"electrons_per_atom": 5.0, "centre_eV": -2.95, "lower_mark_eV": -7.4, "upper_mark_eV": -0.7}}, "shares_within_0.3_eV_of_the_valence_band_top_percent": {"O 2p": 84, "Bi 6s": 12, "P 3p": 1, "the rest": 3}, "shares_within_0.3_eV_of_the_conduction_band_bottom_percent": {"Bi 6p": 63, "O 2p": 8, "P 3p": 4, "the rest": 24}, "shares_of_the_highest_filled_state_percent": {"O 2p": 80, "Bi 6s": 15, "P 3p": 1, "the rest": 4}, "shares_of_the_lowest_empty_state_percent": {"Bi 6p": 60, "O 2p": 8, "P 3p": 3, "the rest": 28}}, "ground_state": {"method": "r²SCAN", "program": "our DFT code", "energy_above_hull_meV_per_atom": 0, "magnetic_order": "none"}, "notes_on_the_results": {"notes": ["What a shell has below the lowest energy that is counted, as in the 2s bands of N, O and F, is left out, so its count can be short. That limit may run through a band here, so the marks and centres of P 3p may depend on it.", "The highest energy at which K 3p holds most of the states is −11.04 eV, and the next band begins 0.25 eV above that.", "The remaining notes are on the crystal's structure and ground state.", "The ground state's band edges weren't searched for again with spin–orbit coupling, so its gap with that may be too wide.", "Without spin–orbit coupling, a wide gap in r²SCAN of an oxide of Bi is typically within about 10% of the measured edge of absorption."]}, "run_times": {"this_property": ["Our DFT code, r²SCAN single point with density of states (72 atoms, 3×3×3 k-mesh, 6×6×6 k-mesh for the density of states): 6.1 min on 16 vCPUs (AMD EPYC)."]}}